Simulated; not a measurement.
{"formula": "Ba3GeO5", "space_group": "R3m", "property": "band gap", "method": {"name": "HSE06, without phonons or spin–orbit coupling, but for the values that name the coupling", "program": "dft"}, "structure": {"cell": {"a": 7.975, "c": 28.396}, "sites": [["Ba", "9b", 0.1567, 0.8433, 0], ["Ba", "9b", 0.1659, 0.8341, 0.7772], ["Ba", "9b", 0.1767, 0.8233, 0.5548], ["Ge", "3a", 0, 0, 0.2215], ["Ge", "3a", 0, 0, 0.4404], ["Ge", "3a", 0, 0, 0.6611], ["O", "3a", 0, 0, 0.0562], ["O", "3a", 0, 0, 0.1595], ["O", "3a", 0, 0, 0.3779], ["O", "3a", 0, 0, 0.5987], ["O", "3a", 0, 0, 0.8291], ["O", "3a", 0, 0, 0.9431], ["O", "9b", 0.1204, 0.8796, 0.6822], ["O", "9b", 0.1209, 0.8791, 0.4611], ["O", "9b", 0.2121, 0.7879, 0.9079]], "relaxed_in": "r²SCAN", "starting_structure": "a calculated one from the Alexandria database"}, "values": {"band_gap_eV": 4.25, "gap_type": "direct", "valence_top_at": "Γ", "conduction_bottom_at": "Γ", "least_direct_gap_eV": 4.25, "band_gap_with_spin_orbit_eV": 4.25}, "ground_state": {"method": "r²SCAN", "program": "dft", "energy_above_hull_meV_per_atom": 51, "band_gap_eV": 3.3, "magnetic_order": "none"}, "notes_on_the_results": {"notes": ["Spin–orbit coupling doesn't change the gap in r²SCAN on this structure, and so is taken not to change HSE06's.", "The remaining notes are on the crystal's structure and ground state.", "The crystal lies 51 meV per atom above another structure of this formula, one from the Materials Project in space group P4/ncc."], "on_the_method": {"known_error": "In our tests on crystals other than halides to which it gave 4 to 6 eV, HSE06 missed 14 measured band gaps by 0.4 eV on average, nearly always too narrow, and 28 edges of absorption by as much, either way."}}, "run_times": {"this_property": ["HSE06 single point with band energies (27 atoms, 16 k-points, bands at 2 k-points): 65 s on 16 vCPUs (AMD EPYC).", "r²SCAN+SOC single point with band energies (27 atoms, 25 k-points, with a search for the band edges over many further k-points): 1.7 min on 16 vCPUs (AMD EPYC).", "Together these used 45 vCPU-minutes.", "Of these, the runs added for a study of the band edges with spin–orbit coupling (methods run: r²SCAN+SOC) used 27 vCPU-minutes.", "A calculation may also rest on runs that weren't added for it."]}}